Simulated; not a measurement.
{"formula": "GaCr2O6", "space_group": "P4_2/mnm", "property": "relaxed structure and formation energy", "method": {"name": "r²SCAN+U (U = 1 eV on Cr)", "program": "dft", "known_error": "On oxides and halides with a U in our tests, it missed measured formation enthalpies by 0.03 eV per atom and volumes by 1% on average. Its competing phases and elements may have used any of our builds. Put on one zero, their energies agreed within 0.13 meV per atom in nine of ten, but about one magnetic run in fifty ended in another state."}, "notes": ["A learned potential took the relaxation's first steps, and DFT finished it. No distortion of lower symmetry was looked for, except any that an order of spins or orbitals brings, so the crystal may be unstable against one.", "The hull is built from a list of measured and predicted phases of these elements, in the same method. Most of those were relaxed by a learned potential and then loosely by DFT, which in a few left the potential's cell as it was.", "The energies of the metals with a U, and of O₂, F₂ and Cl₂, each have a shift that is fitted to measured formation enthalpies.", "The states at the Fermi level are averaged over about 0.1 eV.", "A label such as O1 counts that element's sites, in the structure's order.", "The formation energy is relative to α-Ga, Cr's fitted energy and O₂'s fitted energy.", "Our list of phases has no other structure of this formula, so none was compared.", "r²SCAN+U can choose the wrong magnetic order, or give one to a crystal that really has none."], "caution": "Some of these results are doubtful; see the notes after them.", "values": {"formation_energy_eV_per_atom": -1.904, "energy_above_hull_meV_per_atom": 89, "band_gap_eV": 0.0, "states_at_fermi_level_per_eV_per_atom": 0.31, "unenhanced_sommerfeld_coefficient_mJ_per_K2_per_mol_of_atoms": 0.72, "density_g_per_cm3": 5.19, "volume_Å3_per_atom": 9.6, "magnetic_order": "ferromagnetic", "kind_of_order_is_decided_in_this_method": true, "net_moment_μB_per_formula_unit": 3.0, "dimensions_of_bonding": 3, "is_polar": false, "nearest_neighbours_Å": {"Cr–O": 1.87, "Ga–O": 1.95}, "neighbours": {"Ga": "6 O (2 at 1.95 and 4 at 1.96 Å) [GaO₆ octahedron, angles 80 to 100°]", "Cr": "6 O (2 at 1.87, 2 at 1.88 and 2 at 1.91 Å) [CrO₆ octahedron, angles 78 to 99°]", "O1": "2 Cr at 1.88 Å and 1 Ga at 1.95 Å", "O2": "2 Cr at 1.87 and 1.91 Å and 1 Ga at 1.96 Å"}, "shortest_distances_of_other_pairs_Å": {"Cr–Cr": 2.92, "Ga–Cr": 2.93}, "lowest_mixture_of_other_formulas": [{"formula": "Cr5O12", "space_group": "Pbcn", "share_of_atoms": 0.472, "formation_energy_eV_per_atom": -1.84, "structure_is_from": "the Materials Project"}, {"formula": "Ga2O3", "space_group": "C2/m", "share_of_atoms": 0.278, "formation_energy_eV_per_atom": -2.176, "structure_is_from": "the Materials Project"}, {"formula": "CrO2", "space_group": "P4_2/mnm", "share_of_atoms": 0.25, "formation_energy_eV_per_atom": -2.077, "structure_is_from": "the Materials Project"}], "energy_above_that_mixture_meV_per_atom": 89}, "structure": {"cell": {"a": 4.438, "c": 8.771}, "sites": [["Ga", "2a", 0, 0, 0], ["Cr", "4e", 0, 0, 0.3337], ["O", "4f", 0.3102, 0.3102, 0], ["O", "8j", 0.2985, 0.2985, 0.329]], "relaxed_in": "r²SCAN+U (U = 1 eV on Cr)", "before_relaxation": {"source": "a calculated one from the Alexandria database", "space_group": "P4_2/mnm", "cell": {"a": 4.517, "c": 8.957}, "sites": [["Ga", "2a", 0, 0, 0], ["Cr", "4e", 0, 0, 0.3337], ["O", "4f", 0.3086, 0.3086, 0], ["O", "8j", 0.299, 0.299, 0.3299]]}}, "notes_on_the_results": {"notes": ["Through its 6 O, Ga shares edges with 2 Cr, and corners with 8 Cr. Through its 6 O, Cr shares edges with 1 Ga and 1 Cr, and corners with 4 Ga and 4 Cr (Cr–O–Cr 133°).", "Occupations of the d shells' natural orbitals, out of 1 for each spin, with U = 1 eV on Cr: Cr, majority 0.97, 0.74, 0.57, 0.43, 0.40 and minority 0.33, 0.32, 0.18, 0.16, 0.10.", "The electrons with a U may settle in several states, and this is the lowest that a search found in this cell.", "The crystal comes out as a metal with its U, which suits insulators: a U favours moments, and an order of charges or orbitals that would open a gap can be missed."]}, "run_times": {"relaxation_and_ground_state": ["The learned potential PET-OMat, first guess at the structure, which DFT may not use (18 atoms): 10 s on 4 vCPUs (AMD EPYC).", "r²SCAN+U single point, 30 runs: from 7 s (18 atoms, 100 k-points, light settings) to 64 s (36 atoms, 32 k-points, spin-polarised) on 4 vCPUs, summing to 10 min.", "r²SCAN+U single point, 16 runs (spin-polarised): from 11 s (36 atoms, 50 k-points, light settings) to 5.0 min (72 atoms, 140 k-points) on 16 vCPUs, summing to 10 min.", "r²SCAN+U search for the lowest filling of the orbitals, 3 runs (spin-polarised, light settings): from 7 s (18 atoms, 18 k-points) to 66 s (36 atoms, 16 k-points) on 4 vCPUs, summing to 86 s.", "r²SCAN+U relaxation, 7 runs (spin-polarised): from 19 s (18 atoms, 216 k-points, 6 steps) to 1.9 min (36 atoms, 144 k-points, 7 steps) on 16 vCPUs (AMD EPYC), summing to 7.6 min.", "r²SCAN+U single point with band energies, 2 runs (18 atoms, 512 k-points, spin-polarised): 14 s (bands at 10 k-points) and 15 s (bands at 144 k-points) on 16 vCPUs (AMD EPYC).", "Together these used 5.7 vCPU-hours."]}}